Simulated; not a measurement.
{"formula": "Ba2SbAs", "space_group": "Cm", "property": "Bader charges", "method": {"name": "r²SCAN+rVV10, with Bader's analysis of the density", "program": "our DFT code", "known_error": "In our tests on over 100 crystals, our DFT code's and VASP's mean charges of an element differed by 0.01 e in the median, and by about 0.3 e at most, in perchlorates, where our DFT code's match a calculation with all the electrons."}, "notes": ["A Bader charge is not an oxidation state: in a salt it's usually smaller, and in an alloy it also counts how the atoms share the space.", "Our own script averages the atoms' charges, and gives any maximum of the density on a bond between two like atoms of a non-metal or metalloid to those atoms.", "Electrons between the atoms, as in an electride, count as an atom's unless the density has a maximum there.", "The values leave out spin–orbit coupling."], "caution": "The crystal's structure or ground state is in some doubt; see the notes after the results.", "values": {"mean_charges_e": {"Ba": 1.26, "Sb": -1.16, "As": -1.35}, "mean_basin_volumes_Å3": {"Ba": 29.8, "Sb": 44.9, "As": 40.9}}, "structure": {"cell": {"a": 12.099, "b": 4.735, "c": 5.147, "beta": 99.72}, "sites": [["Ba", "2a", 0, 0, 0], ["Ba", "2a", 0.2541, 0, 0.4638], ["Sb", "2a", 0.5419, 0, 0.5428], ["As", "2a", 0.7257, 0, 0.9147]], "relaxed_in": "r²SCAN+rVV10", "starting_structure": "a calculated one from the Alexandria database"}, "ground_state": {"method": "r²SCAN+rVV10", "program": "our DFT code", "energy_above_hull_meV_per_atom": 71, "magnetic_order": "none"}, "notes_on_the_results": {"notes": ["The remaining notes are on the crystal's structure and ground state.", "The ground state's bands, in r²SCAN+rVV10, touch or overlap only slightly, and that functional can close a real gap."]}, "run_times": {"this_property": ["Our DFT code, r²SCAN+rVV10 single point with Bader charges (4 atoms, 1,536 k-points): 27 s on 16 vCPUs (AMD EPYC)."]}}